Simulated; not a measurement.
{"formula": "Sr2CoNbO6", "space_group": "Fm-3m", "property": "Seebeck coefficient against doping and temperature", "of": {"carriers": "electrons"}, "method": {"name": "Boltzmann equation at a constant relaxation time, on r²SCAN+U's bands with spin–orbit coupling", "program": "The DFT code and BoltzTraP2 26.3.1", "known_error": "In our only tests with gaps over 1 eV in r²SCAN, on three oxides and TiCoSb, whose gaps reach 2.2 eV, it fell short of all 14 measured coefficients, typically by a third."}, "notes": ["BoltzTraP2 interpolated the bands from 186 k-points that symmetry leaves distinct, and misses further points near the edges by about 1 meV.", "Each mass is that of one parabolic band with as many electrons and the same conductivity or Seebeck coefficient.", "While one sign of carrier conducts, the coefficient depends on how the relaxation time changes with energy, and not on its length. The second set of values has scattering in proportion to the density of states, which in doped crystals missed measurements by more, nearly always falling short, and sometimes had the wrong sign.", "The highest power factor is sought among the dopings of 10¹⁷ to 10²¹ per cm³ that give the coefficient the carriers' own sign, and leave the Fermi level within 0.5 eV of the gap.", "Doping only moves the Fermi level in the static crystal's bands, which is crude at 10²¹ per cm³. Phonon drag and polarons are left out, and whether the crystal can be so doped or so heated isn't calculated.", "The remaining notes are on the crystal's structure and ground state.", "In a compound of low-spin Fe, Co or Ni without moments, the gap in r²SCAN+U can be too wide as well as too narrow."], "values": {"net_doping_per_cm3": [1e+18, 1e+19, 1e+20, 1e+21], "seebeck_coefficient_microvolt_per_K": {"300 K": [-660, -462, -264, -77], "600 K": [-719, -521, -323, -128], "900 K": [-754, -556, -358, -162]}, "seebeck_coefficient_with_scattering_by_density_of_states_microvolt_per_K": {"300 K": [-646, -448, -252, -70], "600 K": [-707, -508, -310, -115], "900 K": [-737, -539, -340, -142]}, "conductivity_over_relaxation_time_1e18_per_ohm_m_s": {"300 K": [0.046, 0.46, 4.6, 42], "600 K": [0.042, 0.42, 4.2, 39], "900 K": [0.038, 0.38, 3.8, 36]}, "fermi_level_above_the_conduction_band_bottom_eV": {"300 K": [-0.14, -0.08, -0.02, 0.09], "600 K": [-0.33, -0.21, -0.08, 0.07], "900 K": [-0.53, -0.35, -0.17, 0.05]}, "conductivity_mass_in_electron_masses": {"300 K": [0.61, 0.61, 0.62, 0.68], "600 K": [0.67, 0.67, 0.68, 0.73], "900 K": [0.73, 0.73, 0.74, 0.79]}, "seebeck_mass_in_electron_masses": {"300 K": [3.6, 3.6, 3.5, 2.7], "600 K": [2.9, 2.9, 2.8, 2.5], "900 K": [2.5, 2.5, 2.5, 2.3]}, "highest_power_factor_over_relaxation_time_1e10_W_per_m_K2_s": {"300 K": 39, "600 K": 69, "900 K": 94}, "doping_at_that_power_factor_per_cm3": {"300 K": 3e+20, "600 K": 6e+20, "900 K": 8e+20}, "seebeck_coefficient_at_that_power_factor_microvolt_per_K": {"300 K": -172, "600 K": -175, "900 K": -178}, "gap_of_these_bands_eV": 2.43}, "structure": {"cell": {"a": 7.771}, "sites": [["Sr", "8c", 0.25, 0.25, 0.25], ["Co", "4a", 0, 0, 0], ["Nb", "4b", 0.5, 0.5, 0.5], ["O", "24e", 0.2462, 0, 0]], "relaxed_in": "r²SCAN+U (U = 2.3 eV on Co)", "starting_structure": "a calculated one from the Alexandria database"}, "ground_state": {"method": "r²SCAN+U", "program": "dft", "energy_above_hull_meV_per_atom": 0, "magnetic_order": "none"}, "notes_on_the_results": {"notes": ["The bands have a gap of 2.43 eV, against a gap of 2.46 eV without spin–orbit coupling.", "Within 0.3 eV of their bottom, the conduction bands have minima at Γ (one valley, shared by 2 bands)."]}, "run_times": {"this_property": ["r²SCAN+U+SOC single point with band energies (10 atoms, 5×5×5 k-mesh, bands at 20 k-points): 12 s on 4 vCPUs (AMD EPYC).", "r²SCAN+U+SOC single point with band energies, 2 runs (10 atoms, 5×5×5 k-mesh): 13 s (bands at 105 k-points) and 14 s (bands at 93 k-points) on 16 vCPUs (AMD EPYC).", "BoltzTraP2, band interpolation and Boltzmann transport (10 atoms, 11 bands, 186 irreducible k-points): 9 s on 4 vCPUs (AMD EPYC).", "BoltzTraP2, band interpolation and search for valleys (10 atoms, 11 bands, 186 irreducible k-points): 3 s on 4 vCPUs (AMD EPYC).", "Together these used 8.8 vCPU-minutes."]}}